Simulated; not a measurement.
{"formula": "AlZr4N3", "space_group": "P6_3/mmc", "property": "orbital make-up of the electronic states", "method": {"name": "r²SCAN, with Löwdin's projections of the states", "program": "our DFT code", "known_error": "In our tests on 61 crystals, our DFT code and VASP agreed within 0.05 eV on a centre and 1 point on a share nine times in ten, but another choice of orbitals often changes a share by 10 to 60% of itself, and typically moves a centre by 0.1 eV, or by 0.3 for an early metal's d and 0.7 for a metal's p."}, "notes": ["Our DFT code projects the states on free atoms' orbitals, made orthogonal by Löwdin's method, and our own script averages over energy, so counts and shares are approximate.", "A shell's centre is the mean energy of the middle 80% of its filled states, over all its element's atoms, and its marks are the means around their 10% and 90% points. Its count includes its share of the bonds, so a formally empty shell has one too.", "What a shell has below the lowest energy that is counted, as in the 2s bands of N, O and F, is left out, so its count can be short.", "Energies are from the Fermi level, and states are counted down to −12 eV. A shell may have gaps between its marks, so its centre is a mean and needn't be a level. Weight in a distant band can pull a mark far out, and the centre too.", "Densities of states are of both spins, and are converged to about 5%, except beside narrow peaks and in dips. Those at the Fermi level are averaged over about 0.1 eV, so beside a steep edge they take in its tail.", "The rest of the states lies in shells that aren't named, such as most elements' outer s, or in no orbital, as between the atoms. Most metals' empty p shells aren't projected on, so their neighbours' counts and shares take in part of that weight."], "structure": {"cell": {"a": 3.238, "c": 25.047}, "sites": [["Al", "2c", "1/3", "2/3", 0.25], ["Zr", "4e", 0, 0, 0.1572], ["Zr", "4f", "1/3", "2/3", 0.0547], ["N", "2a", 0, 0, 0], ["N", "4f", "1/3", "2/3", 0.6053]], "relaxed_in": "r²SCAN", "starting_structure": "a calculated one from the Open Quantum Materials Database"}, "values": {"filled_shells": {"Al 3p": {"electrons_per_atom": 2.2, "centre_eV": -2.51, "lower_mark_eV": -6.0, "upper_mark_eV": -1.1}, "Zr 4d": {"electrons_per_atom": 2.6, "centre_eV": -3.5, "lower_mark_eV": -6.4, "upper_mark_eV": -0.7}, "N 2p": {"electrons_per_atom": 4.1, "centre_eV": -5.45, "lower_mark_eV": -6.7, "upper_mark_eV": -4.0}}, "states_at_the_fermi_level_per_eV_per_atom": 0.24, "mean_states_per_eV_per_atom_in_ranges_from_the_fermi_level": {"−1.5 to 0 eV": 0.34, "−0.3 to 0 eV": 0.17, "0 to 0.3 eV": 0.28, "0 to 1.5 eV": 0.44}, "shares_at_the_fermi_level_percent": {"Zr 4d": 78, "N 2p": 10, "Al 3p": 7, "the rest": 5}, "states_at_the_fermi_level_per_eV_per_atom_of_its_element": {"Al 3p": 0.14, "Zr 4d": 0.38, "N 2p": 0.066}}, "ground_state": {"method": "r²SCAN", "program": "our DFT code", "energy_above_hull_meV_per_atom": 22, "magnetic_order": "none"}, "notes_on_the_results": {"notes": ["Within 1.5 eV of the Fermi level the density of states, per eV and atom and averaged over about 0.1 eV, is highest (0.67) at +0.55 eV. Within 1.5 eV of the Fermi level it is lowest (0.15) at −0.15 eV."]}, "run_times": {"this_property": ["Our DFT code, r²SCAN single point with density of states (16 atoms, 507 k-points, 1,587-point k-mesh for the density of states): 19 s on 16 vCPUs (AMD EPYC)."]}}